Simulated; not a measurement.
{"formula": "Sc5HfZn6", "space_group": "Cmmm", "property": "relaxed structure and formation energy", "method": {"name": "r²SCAN", "program": "dft", "known_error": "On alloys and other crystals with few anions or none in our tests, it missed measured formation enthalpies by 0.05 eV per atom and volumes by 1.5% on average. Its competing phases and elements may have used any of our builds. Put on one zero, their energies agreed within 0.13 meV per atom in nine of ten, but about one magnetic run in fifty ended in another state."}, "notes": ["A learned potential took the relaxation's first steps, and DFT finished it. No distortion of lower symmetry was looked for, except any that an order of spins or orbitals brings, so the crystal may be unstable against one.", "The values with spin–orbit coupling rest on a further run, with no atom moved and the spins started along c. All the others leave it out.", "The hull is built from a list of measured and predicted phases of these elements, in the same method. Most of those were relaxed by a learned potential and then loosely by DFT, which in a few left the potential's cell as it was.", "In our tests the cohesive energies of 22 transition metals missed by 0.4 eV per atom on average, and a compound carries its elements' errors in proportion.", "The states at the Fermi level are averaged over about 0.1 eV.", "A label such as Sc1 counts that element's sites, in the structure's order.", "The formation energy is relative to hcp Sc (ferromagnetic in r²SCAN, unlike the real metal; the moments lower that metal by about 40 meV per Sc atom), hcp Hf and hcp Zn.", "Our list of phases has no other structure of this formula, so none was compared."], "caution": "Some of these results are doubtful; see the notes after them.", "values": {"formation_energy_eV_per_atom": -0.368, "energy_above_hull_meV_per_atom": 14, "cohesive_energy_eV_per_atom": 3.31, "band_gap_eV": 0.0, "states_at_fermi_level_per_eV_per_atom": 0.69, "unenhanced_sommerfeld_coefficient_mJ_per_K2_per_mol_of_atoms": 1.62, "density_g_per_cm3": 6.01, "volume_Å3_per_atom": 18.32, "magnetic_order": "ferromagnetic", "kind_of_order_is_decided_in_this_method": false, "net_moment_μB_per_formula_unit": 1.19, "formation_energy_with_spin_orbit_eV_per_atom": -0.368, "band_gap_with_spin_orbit_eV": 0.0, "states_at_fermi_level_with_spin_orbit_per_eV_per_atom": 0.71, "dimensions_of_bonding": 3, "is_polar": false, "nearest_neighbours_Å": {"Hf–Zn": 2.86, "Sc–Zn": 2.87}, "neighbours": {"Sc1": "8 Zn (4 at 2.87 and 4 at 2.88 Å), 2 Hf at 3.32 Å and 4 Sc at 3.33 Å", "Sc2": "8 Zn (6 at 2.88 and 2 at 2.89 Å) and 6 Sc (2 at 3.29, 2 at 3.32 and 2 at 3.33 Å)", "Sc3": "8 Zn (6 at 2.87 and 2 at 2.89 Å), 2 Hf at 3.32 Å and 4 Sc (2 at 3.32 and 2 at 3.33 Å)", "Hf": "8 Zn (4 at 2.86 and 4 at 2.87 Å) and 6 Sc at 3.32 Å", "Zn1": "6 Sc (2 at 2.87, 2 at 2.88 and 2 at 2.89 Å), 2 Hf at 2.87 Å and 6 Zn (4 at 3.31, 1 at 3.32 and 1 at 3.33 Å)", "Zn2": "1 Hf at 2.86 Å, 7 Sc (3 at 2.87, 3 at 2.88 and 1 at 2.89 Å) and 6 Zn (1 at 3.30, 2 at 3.31 and 3 at 3.34 Å)"}, "lowest_mixture_of_other_formulas": [{"formula": "ScZn", "space_group": "Pm-3m", "share_of_atoms": 0.75, "formation_energy_eV_per_atom": -0.407, "structure_is_from": "the Materials Project"}, {"formula": "Hf2Zn", "space_group": "I4/mmm", "share_of_atoms": 0.125, "formation_energy_eV_per_atom": -0.202, "structure_is_from": "the Materials Project"}, {"formula": "ScZn2", "space_group": "P6/mmm", "share_of_atoms": 0.125, "formation_energy_eV_per_atom": -0.407, "structure_is_by_analogy": true}], "energy_above_that_mixture_meV_per_atom": 14}, "structure": {"cell": {"a": 4.692, "b": 14.099, "c": 6.644}, "sites": [["Sc", "2a", 0, 0, 0], ["Sc", "4i", 0, 0.332, 0], ["Sc", "4j", 0, 0.3337, 0.5], ["Hf", "2d", 0, 0, 0.5], ["Zn", "4l", 0, 0.5, 0.2502], ["Zn", "8n", 0, 0.1659, 0.2515]], "relaxed_in": "r²SCAN", "before_relaxation": {"source": "a calculated one from the Alexandria database", "space_group": "Cmmm", "cell": {"a": 4.711, "b": 14.183, "c": 6.697}, "sites": [["Sc", "2a", 0, 0, 0], ["Sc", "4i", 0, 0.3321, 0], ["Sc", "4j", 0, 0.3336, 0.5], ["Hf", "2d", 0, 0, 0.5], ["Zn", "4l", 0, 0.5, 0.2502], ["Zn", "8n", 0, 0.1654, 0.2515]]}}, "notes_on_the_results": {"notes": ["The magnetic order is undecided, since the lowest states are too close to rank with confidence. DFT often gives a metal weak moments that the real one lacks, so this one's may not be real."]}, "run_times": {"relaxation_and_ground_state": ["The learned potential PET-MAD, first guess at the structure, which DFT may not use (12 atoms): 13 s on 4 vCPUs (AMD EPYC).", "r²SCAN single point, 4 runs (12 atoms): from 12 s (144 k-points, light settings) to 36 s (144 k-points, spin-polarised, light settings) on 4 vCPUs (AMD EPYC), summing to 1.7 min.", "r²SCAN single point, 10 runs (spin-polarised): from 8 s (12 atoms, 192 k-points, light settings) to 3.5 min (24 atoms, 240 k-points) on 16 vCPUs (AMD EPYC), summing to 8.0 min.", "r²SCAN relaxation (12 atoms, 162 k-points, spin-polarised, 4 steps): 21 s on 16 vCPUs (AMD EPYC).", "r²SCAN single point with band energies (12 atoms, 480 k-points, bands at 188 k-points, spin-polarised): 48 s on 16 vCPUs (AMD EPYC).", "r²SCAN single point with density of states (12 atoms, 72 k-points, 576-point k-mesh for the density of states, spin-polarised): 16 s on 16 vCPUs (AMD EPYC).", "r²SCAN+SOC single point with density of states (12 atoms, 72 k-points, 576-point k-mesh for the density of states): 56 s on 16 vCPUs (AMD EPYC).", "Together these used 2.9 vCPU-hours."]}}